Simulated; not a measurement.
{"formula": "LiYF4", "space_group": "I4_1/a", "property": "relaxed structure and ground state", "method": {"name": "optB86b-vdW", "program": "VASP 6.6.1", "in_general": "The crystal is relaxed with density functional theory in VASP, a plane-wave PAW code, using optB86b-vdW, a nonlocal van der Waals functional, with spin. DFT starts from a learned potential's guess (PET-MAD or PET-OMat) where that lies near the starting structure, and from the starting structure too where the guess goes far. A few collinear magnetic orders are tried wherever a moment survives, and the relaxation keeps the starting symmetry unless such an order lowers it. All this is at 0 K, for perfectly ordered crystals, without zero-point energy, spin–orbit coupling or a Hubbard U. VASP gives the energies, forces and stresses, and our own optimiser moves the atoms and the cell, with the stress corrected for the finite cutoff."}, "values": {"volume_Å3_per_atom": 12.02, "density_g_per_cm3": 3.96, "formation_energy_eV_per_atom": -3.918, "band_gap_eV": 8.07, "least_direct_gap_eV": 8.12, "magnetic_order": "none"}, "structure": {"origin_choice": 2, "cell": {"a": 5.178, "c": 10.756}, "sites": [["Li", "4a", 0, 0.25, 0.125], ["Y", "4b", 0, 0.25, 0.625], ["F", "16f", 0.165, 0.0305, 0.7938]], "relaxed_in": "optB86b-vdW", "starting_structure": "a measured one from the Crystallography Open Database", "before_relaxation": {"space_group": "I4_1/a", "origin_choice": 2, "cell": {"a": 5.164, "c": 10.741}, "sites": [["Li", "4a", 0, 0.25, 0.125], ["Y", "4b", 0, 0.25, 0.625], ["F", "16f", 0.1645, 0.0317, 0.7937]]}}, "measured": ["Measured at an unlisted temperature: a = 5.164 Å and c = 10.741 Å (Garcia and Ryan, Acta Crystallographica C, 1993; COD 2001129). The relaxed volume is 0.7% larger. In the measured cell, the relaxed fractional coordinates put every atom within 0.01 Å of its measured place."], "notes_on_the_results": {"notes": ["Relaxed LiYF₄: space group I4_1/a, 12 atoms in the primitive cell, 12.02 Å³ per atom, 3.96 g/cm³", "Neighbours: Li has 4 F at 1.90 Å [LiF₄ tetrahedron, angles 102 to 125°]. Y has 8 F (4 at 2.25 and 4 at 2.31 Å) [YF₈ triangular dodecahedron]. F has 1 Li at 1.90 Å and 2 Y at 2.25 and 2.31 Å. The shortest Li–Y distance is 3.66 Å, Li–Li 3.73 Å and Y–Y 3.73 Å.", "Formation energy: −3.918 eV per atom, from bcc Li (space group Im-3m), hcp Y (space group P6_3/mmc) and F₂ molecules.", "Magnetism: no moments survive from a start with parallel spins.", "Band gap (optB86b-vdW): 8.07 eV, indirect, from the zone-boundary point k = (0, 0, 1) to Γ. The least direct gap is 8.12 eV, at Γ. Here k is in the reciprocal axes of the conventional cell."]}, "run_times": {"this_calculation": ["VASP, optB86b-vdW single point, 2 runs (12 atoms): 62 s (32 k-points, spin-polarised, light settings) and 71 s (128 k-points) on 16 vCPUs (AMD EPYC).", "The learned potential PET-OMat, finite-difference Hessian to precondition DFT's relaxation (12 atoms): 12 s on 4 vCPUs (AMD EPYC).", "VASP, optB86b-vdW relaxation (12 atoms, 32 k-points, 3 steps): 75 s on 16 vCPUs (Intel Xeon).", "VASP, optB86b-vdW single point with band energies (12 atoms, 75 k-points, bands at 86 k-points): 91 s on 16 vCPUs (AMD EPYC).", "Together these used 81 vCPU-minutes."]}}